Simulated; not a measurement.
{"formula": "RbAuPo2", "space_group": "P4/mbm", "property": "orbital make-up of the electronic states", "method": {"name": "r²SCAN+rVV10, with Löwdin's projections of the states", "program": "our DFT code", "known_error": "In our tests on 61 crystals, our DFT code and VASP agreed within 0.05 eV on a centre and 1 point on a share nine times in ten, but another choice of orbitals often changes a share by 10 to 60% of itself, and typically moves a centre by 0.1 eV, or by 0.3 for an early metal's d and 0.7 for a metal's p."}, "notes": ["Our DFT code projects the states on free atoms' orbitals, made orthogonal by Löwdin's method, and our own script averages over energy, so counts and shares are approximate.", "A shell's centre is the mean energy of the middle 80% of its filled states, over all its element's atoms, and its marks are the means around their 10% and 90% points. Its count includes its share of the bonds, so a formally empty shell has one too.", "Energies are from the valence-band top, and states are counted down to −12 eV, or −17 for Rb 4p and Po 6p. A shell may have gaps between its marks, so its centre is a mean and needn't be a level. Weight in a distant band can pull a mark far out, and the centre too.", "The shares of the highest filled and the lowest empty state are means over any states that are degenerate with them. Those within 0.3 eV can differ, since a flatter band nearby can outweigh that state.", "The rest of the states lies in shells that aren't named, such as most elements' outer s, or in no orbital, as between the atoms. Most metals' empty p shells aren't projected on, so their neighbours' counts and shares take in part of that weight.", "These states are calculated without spin–orbit coupling, which would split Au 5d, Po 6p and Rb 4p, and could mix or swap the make-up of the band edges.", "The remaining notes are on the crystal's structure and ground state.", "Nearly all the compounds of Po from which the hull is built are copies of like elements' compounds, so a missing competing phase is likelier than usual.", "Without spin–orbit coupling, the gap in r²SCAN+rVV10 of a compound of Pb, Bi or Po can be far wider than the real one, as it is in PbTe and Bi₂Te₃.", "With spin–orbit coupling a gap in r²SCAN+rVV10 is usually too narrow, so it needn't be nearer the real one than the gap without."], "values": {"filled_shells": {"Rb 4p": {"electrons_per_atom": 6.0, "centre_eV": -11.35, "lower_mark_eV": -11.5, "upper_mark_eV": -11.3}, "Au 5d": {"electrons_per_atom": 9.5, "centre_eV": -4.34, "lower_mark_eV": -5.3, "upper_mark_eV": -3.1}, "Po 6p": {"electrons_per_atom": 4.5, "centre_eV": -1.95, "lower_mark_eV": -5.0, "upper_mark_eV": -0.4}}, "shares_within_0.3_eV_of_the_valence_band_top_percent": {"Po 6p": 94, "Au 5d": 3, "the rest": 3}, "shares_within_0.3_eV_of_the_conduction_band_bottom_percent": {"Po 6p": 76, "Au 5d": 14, "the rest": 10}, "shares_of_the_highest_filled_state_percent": {"Po 6p": 100}, "shares_of_the_lowest_empty_state_percent": {"Po 6p": 74, "Au 5d": 14, "the rest": 12}}, "structure": {"cell": {"a": 8.412, "c": 4.142}, "sites": [["Rb", "2a", 0, 0, 0], ["Au", "2d", 0, 0.5, 0], ["Po", "4h", 0.1541, 0.6541, 0.5]], "relaxed_in": "r²SCAN+rVV10", "starting_structure": "a guess, made by putting other elements into another crystal's structure, with its cell estimated from like compounds, by learned potentials and a fit to DFT's volumes"}, "ground_state": {"method": "r²SCAN+rVV10", "program": "our DFT code", "energy_above_hull_meV_per_atom": 42, "magnetic_order": "none"}, "notes_on_the_results": {"notes": ["The highest energy at which Rb 4p holds most of the states is −11.17 eV, and the next band begins 5.30 eV above that.", "The remaining notes are on the crystal's structure and ground state.", "Spin–orbit coupling takes the ground state's density of states at the Fermi level from 0.00 to 0.17 per eV per atom."]}, "run_times": {"this_property": ["Our DFT code, r²SCAN+rVV10 single point with density of states (8 atoms, 112 k-points, 686-point k-mesh for the density of states): 13 s on 16 vCPUs (AMD EPYC)."]}}